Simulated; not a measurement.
{"formula": "CuMgAuO4", "space_group": "Imma", "property": "band gap under pressure", "method": {"name": "r²SCAN, from cells of slightly less and more volume with the shape and atoms relaxed, at 0 K", "program": "dft", "known_error": "In our tests of r²SCAN on nine mostly stiff crystals without moments, the gap's dE/d ln V was on average 1.0 eV from the measured one and its dE/dP 7 meV per GPa, though a soft crystal's error per GPa can be many times that."}, "notes": ["The slopes leave out spin–orbit coupling, which can change them.", "The remaining notes are on the crystal's structure and ground state.", "r²SCAN binds monovalent Cu in oxides too weakly against divalent Cu and the metal, by about 0.1 eV for each Cu atom in our test against measurement. So it makes Cu₂O unstable against CuO and Cu, though the real one is stable.", "r²SCAN puts Cu's and Ag's filled d levels too high, so such a compound's gap is typically 0.8 to 1.5 eV too narrow, and can close."], "caution": "Some of these results are doubtful; see the notes after them.", "values": {"gap_slope_with_pressure_meV_per_GPa": 14.1, "gap_slope_with_log_volume_eV": -0.71, "least_direct_gap_slope_with_log_volume_eV": -0.38, "hydrostatic_bulk_modulus_GPa": 50.2}, "structure": {"cell": {"a": 5.453, "b": 5.789, "c": 11.821}, "sites": [["Cu", "4c", 0.25, 0.25, 0.25], ["Mg", "4e", 0, 0.25, 0.6434], ["Au", "4a", 0, 0, 0], ["O", "8h", 0, 0.0401, 0.2646], ["O", "8i", 0.2376, 0.25, 0.9671]], "relaxed_in": "r²SCAN", "starting_structure": "a calculated one from the Alexandria database"}, "ground_state": {"method": "r²SCAN", "program": "dft", "energy_above_hull_meV_per_atom": 93, "band_gap_eV": 0.19, "band_gap_with_spin_orbit_eV": 0.14, "magnetic_order": "none"}, "notes_on_the_results": {"notes": ["With 1% less and more volume (steps of 0.01 in ln V), and the shape and atoms relaxed, the pressure changes by +0.52 and −0.49 GPa, which is a bulk modulus of 50.2 GPa. Each 1% of volume changes a by 0.02%, b by −0.06% and c by 1.04%.", "The r²SCAN gap changes by +7 meV when squeezed and by −7 meV when stretched, so dE/d ln V is −0.71 eV and dE/dP is 14.1 meV per GPa.", "The least direct gap changes by +4 meV when squeezed and by −3 meV when stretched, so its dE/d ln V is −0.38 eV and its dE/dP is 7.6 meV per GPa.", "In this method a strain lowers the structure's energy, so it is mechanically unstable, and these results are for it with its symmetry kept.", "A slope of under 1 eV in the volume is within the method's error, so even its sign is unsure."]}, "run_times": {"this_property": ["r²SCAN relaxation in a fixed cell, 6 runs (14 atoms, 200 k-points): from 6 s (1 step) to 17 s (5 steps) on 16 vCPUs (AMD EPYC), summing to 66 s.", "r²SCAN single point with band energies, 3 runs (14 atoms, 128 k-points, bands at 118 k-points): 7 to 9 s each on 16 vCPUs (AMD EPYC), summing to 25 s.", "Together these used 24 vCPU-minutes."]}}